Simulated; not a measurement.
{"formula": "CuTi2O2(PO4)2", "space_group": "P2_1/c", "property": "orbital make-up of the electronic states", "method": {"name": "r²SCAN, with Löwdin's projections of the states", "program": "our DFT code", "known_error": "In our tests on 61 crystals, our DFT code and VASP agreed within 0.05 eV on a centre and 1 point on a share nine times in ten, but another choice of orbitals often changes a share by 10 to 60% of itself, and typically moves a centre by 0.1 eV, or by 0.3 for an early metal's d and 0.7 for a metal's p."}, "notes": ["Our DFT code projects the states on free atoms' orbitals, made orthogonal by Löwdin's method, and our own script averages over energy, so counts and shares are approximate.", "A shell's centre is the mean energy of the middle 80% of its filled states, over all its element's atoms, and its marks are the means around their 10% and 90% points. Its count includes its share of the bonds, so a formally empty shell has one too.", "What a shell has below the lowest energy that is counted, as in the 2s bands of N, O and F, is left out, so its count can be short.", "Energies are from the valence-band top, and states are counted down to −12 eV. A shell may have gaps between its marks, so its centre is a mean and needn't be a level. Weight in a distant band can pull a mark far out, and the centre too.", "The shares of the highest filled and the lowest empty state are means over any states that are degenerate with them. Those within 0.3 eV can differ, since a flatter band nearby can outweigh that state.", "The rest of the states lies in shells that aren't named, such as most elements' outer s, or in no orbital, as between the atoms. Most metals' empty p shells aren't projected on, so their neighbours' counts and shares take in part of that weight.", "The remaining notes are on the crystal's structure and ground state.", "r²SCAN can choose the wrong magnetic order, or give one to a crystal that really has none."], "caution": "The crystal's structure or ground state is in some doubt; see the notes after the results.", "values": {"filled_shells": {"Cu 3d": {"electrons_per_atom": 9.2, "centre_eV": -1.9, "lower_mark_eV": -4.5, "upper_mark_eV": -0.4}, "Ti 3d": {"electrons_per_atom": 2.0, "centre_eV": -3.91, "lower_mark_eV": -7.1, "upper_mark_eV": -1.5}, "P 3p": {"electrons_per_atom": 1.0, "centre_eV": -6.07, "lower_mark_eV": -7.2, "upper_mark_eV": -3.1}, "O 2p": {"electrons_per_atom": 5.0, "centre_eV": -3.57, "lower_mark_eV": -7.1, "upper_mark_eV": -1.3}}, "shares_within_0.3_eV_of_the_valence_band_top_percent": {"Cu 3d": 68, "O 2p": 26, "Ti 3d": 1, "the rest": 4}, "shares_within_0.3_eV_of_the_conduction_band_bottom_percent": {"Cu 3d": 61, "O 2p": 22, "Ti 3d": 11, "P 3p": 1, "the rest": 5}, "shares_of_the_highest_filled_state_percent": {"Cu 3d": 62, "O 2p": 31, "Ti 3d": 2, "the rest": 5}, "shares_of_the_lowest_empty_state_percent": {"Cu 3d": 60, "O 2p": 18, "Ti 3d": 17, "P 3p": 1, "the rest": 4}, "other_spins_edge_below_the_valence_band_top_eV": 0.32, "other_spins_edge_above_the_conduction_band_bottom_eV": 1.42, "top_and_bottom_have_opposite_spins": false}, "structure": {"cell": {"a": 7.055, "b": 7.845, "c": 7.281, "beta": 119.11}, "sites": [["Cu", "2a", 0, 0, 0], ["Ti", "4e", 0.2626, 0.2184, 0.4644], ["P", "4e", 0.2502, 0.5977, 0.2521], ["O", "4e", 0.0565, 0.7122, 0.1221], ["O", "4e", 0.1843, 0.029, 0.8755], ["O", "4e", 0.2248, 0.1474, 0.2222], ["O", "4e", 0.3126, 0.0096, 0.6142], ["O", "4e", 0.4413, 0.7075, 0.4032]], "relaxed_in": "r²SCAN", "starting_structure": "a calculated one from the Materials Project"}, "ground_state": {"method": "r²SCAN", "program": "our DFT code", "energy_above_hull_meV_per_atom": 0, "magnetic_order": "ferromagnetic", "kind_of_order_is_decided_in_this_method": false}, "notes_on_the_results": {"notes": ["The remaining notes are on the crystal's structure and ground state.", "The magnetic order is undecided, since the lowest states are too close to rank with confidence.", "The gap depends on the order: in r²SCAN and on the same k-points, another state, with opposed spins and no net moment, has a gap that is 0.16 eV wider.", "Without a U, the gap in r²SCAN of a compound with moments on an open d shell can be several times too narrow."]}, "run_times": {"this_property": ["Our DFT code, r²SCAN single point with density of states (30 atoms, 4×4×4 k-mesh, 567-point k-mesh for the density of states, spin-polarised): 96 s on 16 vCPUs (AMD EPYC)."]}}